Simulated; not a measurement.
{"formula": "AlV3O6", "space_group": "C2", "property": "lattice thermal conductivity", "of": {"temperature_K": 300}, "method": {"name": "harmonic phonons by finite displacements in r²SCAN+U", "program": "Our DFT code for the forces and phonopy 4.13 for the interpolation, with our own scripts for the force constants and sums", "known_error": "In our tests of r²SCAN, 11 of 136 crystals with a measured structure had an imaginary mode, and in 7 crystals whose lowest mode was at 20i to 73i cm⁻¹, VASP's lay within 9 cm⁻¹ of it."}, "notes": ["Wavevectors q are in the reciprocal axes of the conventional cell.", "The remaining notes are on the crystal's structure and ground state.", "In our tests on oxides, the gap in r²SCAN with a U missed measured ones by 0.5 eV on average, and was about as often too wide as too narrow.", "r²SCAN+U can choose the wrong magnetic order, or give one to a crystal that really has none.", "With a U, an order of the d orbitals can distort a crystal far more than it really does."], "caution": "Some of these results are doubtful; see the notes after them.", "values": {"conductivity_W_per_m_K": null}, "structure": {"cell": {"a": 10.132, "b": 5.845, "c": 14.361, "beta": 90.18}, "sites": [["Al", "4c", 0.0012, 0, 0.1281], ["Al", "4c", 0.1672, 0.4923, 0.4546], ["V", "2a", 0, 0.4973, 0], ["V", "2b", 0, 0.9888, 0.5], ["V", "4c", 0.0867, 0.2508, 0.667], ["V", "4c", 0.0886, 0.7361, 0.669], ["V", "4c", 0.1656, 0.5052, 0.8279], ["V", "4c", 0.1663, 0.9923, 0.3325], ["V", "4c", 0.2499, 0.2486, 0.9987], ["O", "4c", 0.0024, 0.995, 0.253], ["O", "4c", 0.0146, 0.4923, 0.7398], ["O", "4c", 0.0783, 0.7428, 0.4186], ["O", "4c", 0.08, 0.2369, 0.4182], ["O", "4c", 0.0828, 0.747, 0.9138], ["O", "4c", 0.0837, 0.2503, 0.9138], ["O", "4c", 0.1654, 0.9929, 0.5846], ["O", "4c", 0.1668, 0.4974, 0.063], ["O", "4c", 0.1674, 0.999, 0.0848], ["O", "4c", 0.1735, 0.4935, 0.5792], ["O", "4c", 0.2416, 0.2765, 0.7409], ["O", "4c", 0.2425, 0.724, 0.7434]], "relaxed_in": "r²SCAN+U (U = 1 eV on V)", "starting_structure": "a calculated one from the Materials Project"}, "ground_state": {"method": "r²SCAN+U", "program": "our DFT code", "energy_above_hull_meV_per_atom": 76, "magnetic_order": "ferrimagnetic", "kind_of_order_is_decided_in_this_method": false}, "notes_on_the_results": {"notes": ["No conductivity was calculated, since the Boltzmann equation needs every phonon to be real.", "With so small a gap the electrons are smeared by 0.15 eV, as a metal's are, which can put some of them across it.", "There are imaginary modes at 2 of the 6 wavevectors that were calculated. The lowest calculated mode is 305i cm⁻¹ at q = (0, 0, 1/2). It has 100% of its kinetic energy on O. O moves furthest. So the crystal, as calculated, would distort at 0 K.", "Its d or f orbitals are ordered, and how its modes split depends on which of their states the search found.", "The remaining notes are on the crystal's structure and ground state.", "The crystal's relaxation began in space group P-3m1 with 40 atoms in the primitive cell, and didn't keep that symmetry.", "The magnetic order is undecided, since the lowest states are too close to rank with confidence.", "The gap depends on the order: in r²SCAN+U and on the same k-points, another state, with a net moment of 1.0 μB per formula unit, has a gap that is 0.06 eV wider."]}, "run_times": {"this_property": ["Our DFT code, r²SCAN+U single point, 545 runs (spin-polarised): from 2.9 min (40 atoms, 128 k-points) to 24 min (80 atoms, 64 k-points) on 16 vCPUs, summing to 95 h.", "phonopy, phonon spectrum and thermal properties from given force constants (40 atoms): 7 s on 4 vCPUs (Intel Xeon).", "phonopy, phonon density of states from given force constants (40 atoms): 3 s on 4 vCPUs (Intel Xeon).", "Together these used 1523 vCPU-hours."]}}